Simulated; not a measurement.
{"formula": "TiVMnFe", "space_group": "F-43m", "property": "Bader charges", "method": {"name": "r²SCAN, with Bader's analysis of the density", "program": "our DFT code", "known_error": "In our tests on over 100 crystals, our DFT code's and VASP's mean charges of an element differed by 0.01 e in the median, and by about 0.3 e at most, in perchlorates, where our DFT code's match a calculation with all the electrons."}, "notes": ["A Bader charge is not an oxidation state: in a salt it's usually smaller, and in an alloy it also counts how the atoms share the space.", "Our own script averages the atoms' charges, and gives any maximum of the density on a bond between two like atoms of a non-metal or metalloid to those atoms.", "Electrons between the atoms, as in an electride, count as an atom's unless the density has a maximum there.", "The remaining notes are on the crystal's structure and ground state.", "r²SCAN puts the magnetic metals Cr, Fe and Co too low in energy beside many of their compounds, so one that has been made can seem unstable, most of all where that element is among its competing phases.", "r²SCAN can give a metal moments that are too large, or that the real one lacks, and can choose the wrong order."], "values": {"mean_charges_e": {"Ti": 1.15, "V": 0.64, "Mn": -0.81, "Fe": -0.98}, "mean_basin_volumes_Å3": {"Ti": 10.1, "V": 11.7, "Mn": 15.7, "Fe": 15.9}}, "structure": {"cell": {"a": 5.973}, "sites": [["Ti", "4a", 0, 0, 0], ["V", "4b", 0.5, 0.5, 0.5], ["Mn", "4c", 0.25, 0.25, 0.25], ["Fe", "4d", 0.75, 0.75, 0.75]], "relaxed_in": "r²SCAN", "starting_structure": "a calculated one from the Alexandria database"}, "ground_state": {"method": "r²SCAN", "program": "our DFT code", "energy_above_hull_meV_per_atom": 76, "magnetic_order": "ferrimagnetic"}, "run_times": {"this_property": ["Our DFT code, r²SCAN single point with Bader charges (4 atoms, 16×16×16 k-mesh, spin-polarised): 98 s on 4 vCPUs (Intel Xeon)."]}}